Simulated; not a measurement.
{"formula": "Y10Ga3Sb3", "space_group": "P-62m", "property": "surface energy and work function", "of": {"face": "(1 0 -1 1)", "terminations": ["YGa, with YSb at 0.49 Å beneath it as cut", "YSb, with Y at 0.70 Å beneath it as cut"]}, "method": {"name": "r²SCAN on a slab", "program": "dft", "known_error": "In our r²SCAN tests on four faces of Fe and Ni, work functions were 0.25 to 1.0 eV too low, and Fe's mean surface energy matched measurement; other magnets' are untested."}, "notes": ["The slab was started in the crystal's magnetic order, and no other was tried at the face.", "The surface stress is rough: in our test on one face of a metal, it went from 0.8 to 1.9 N/m with the mesh and the thickness.", "The slab's two sides differ, so its energy and stress are their means, and any pair of numbers is in the order of the terminations.", "The slab is bare and stoichiometric. A learned potential (PET-OMat) chose its cut and starting positions, from which r²SCAN relaxed it, with its middle held. A reconstruction may have been missed, and no other thickness was tried.", "The values leave out spin–orbit coupling."], "caution": "The crystal's structure or ground state is in some doubt; see the notes after the results.", "values": {"mean_surface_energy_J_per_m2": 1.14, "work_function_eV": [3.4, 3.08], "mean_tensile_surface_stress_averaged_over_directions_N_per_m": 0.4, "outer_atoms_move_out_from_slab_middle_A": [{"Y": -0.39, "Ga": -0.24}, {"Sb": 0.07, "Y": -0.03}]}, "structure": {"cell": {"a": 8.756, "c": 6.529}, "sites": [["Y", "3f", 0.2408, 0, 0], ["Y", "3g", 0.7604, 0, 0.5], ["Y", "4h", "1/3", "2/3", 0.2399], ["Ga", "3f", 0.6069, 0, 0], ["Sb", "3g", 0.3967, 0, 0.5]], "relaxed_in": "r²SCAN", "starting_structure": "a calculated one from the Alexandria database", "slab": {"atoms": 48, "thickness_A": 14.8, "surface_cell": {"a": 8.76, "b": 10.92, "gamma": 66.4}}}, "ground_state": {"method": "r²SCAN", "program": "dft", "energy_above_hull_meV_per_atom": 2, "magnetic_order": "ferromagnetic", "kind_of_order_is_decided_in_this_method": false}, "notes_on_the_results": {"notes": ["The cut breaks 20.5 Y–Y (3.40 to 3.88 Å), 12.6 Y–Sb (3.18 to 3.54 Å) and 8.0 Y–Ga (3.01 to 3.53 Å) bonds per nm², for the two new faces together.", "Another cut of this face gives 1.13 J/m².", "Another cut of this face gives 1.15 J/m², as the mean of its two sides.", "The remaining notes are on the crystal's structure and ground state.", "The magnetic order is undecided, since the lowest states are too close to rank with confidence. DFT often gives a metal weak moments that the real one lacks, so this one's may not be real."]}, "run_times": {"this_property": ["The learned potential PET-OMat, first guess at the structure, which DFT may not use (16 atoms): 11 s on 4 vCPUs (AMD EPYC).", "The learned potential PET-OMat, screening and relaxations of candidate slabs, 3 runs (at most 96 atoms): from 50 s (1 face) to 4.7 min (12 faces) on 16 vCPUs (AMD EPYC), summing to 7.4 min.", "r²SCAN relaxation in a fixed cell, 4 runs (spin-polarised, cell with vacuum): from 2.2 min (32 atoms, 25 k-points, 7 steps) to 34 min (48 atoms, 20 k-points, 5 steps) on 16 vCPUs, summing to 63 min.", "r²SCAN relaxation in a fixed cell (96 atoms, 10 k-points, spin-polarised, cell with vacuum, 6 steps): 28 min on 32 vCPUs (Intel Xeon).", "r²SCAN single point, 8 runs (spin-polarised): from 1.8 min (16 atoms, 490 k-points) to 19 min (48 atoms, 35 k-points, cell with vacuum) on 16 vCPUs (Intel Xeon), summing to 75 min.", "r²SCAN single point (96 atoms, 21 k-points, spin-polarised, cell with vacuum): 35 min on 32 vCPUs (Intel Xeon).", "Together these used 72 vCPU-hours.", "These runs were for 5 cuts of its faces together."]}}